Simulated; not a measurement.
{"formula": "Fr2EuH4", "space_group": "I4/mmm", "property": "electric field gradients and quadrupole couplings", "method": {"name": "r²SCAN+rVV10", "program": "our DFT code", "known_error": "In our tests on 74 crystals, none a known magnet or with a U, 83 quadrupole couplings lay typically 10% from the measured ones, but small ones can be far off, and in four salts with nearly degenerate d orbitals Fe's Mössbauer splittings were mostly 1.6 to 3 times too large."}, "notes": ["The gradients are for atoms at rest. Vzz is the tensor's principal value of largest size. A coupling is the size of eQVzz/h, for the isotope's tabulated quadrupole moment Q (Stone, IAEA, INDC(NDS)-0833, 2021). A site's number counts its element's sites in the structure's order.", "Spin–orbit coupling is left out, which can move the gradients at and beside Eu. In our tests it moved some heavy elements' by next to nothing, and Bi's in Bi₂Se₃ by over half.", "We haven't compared a gradient at Eu with measurement, so the known error doesn't cover it.", "We haven't compared a gradient at Fr with measurement, so the known error doesn't cover it.", "The gradients are those of the magnetic state, whose order, uneven filling of the orbitals or slight distortion can give a site a gradient or an asymmetry that the structure's symmetry forbids. Where it makes a site's atoms differ, the largest is given. An NQR line leaves out the hyperfine field of that order, which would split it.", "Our tests had no ²H.", "The remaining notes are on the crystal's structure and ground state.", "Nearly all the compounds of Fr from which the hull is built are copies of like elements' compounds, so a missing competing phase is likelier than usual.", "r²SCAN can make the volume of a compound of divalent Eu 5% too small.", "r²SCAN puts europium's filled 4f states too high, so the real gap may be much wider than r²SCAN's.", "The ground state's two gaps alone don't show whether spin–orbit coupling has inverted the bands.", "With spin–orbit coupling a gap in r²SCAN+rVV10 is usually too narrow, unless the bands are inverted, so it needn't be nearer the real one than the gap without.", "r²SCAN+rVV10 can choose the wrong magnetic order, or give one to a crystal that really has none."], "values": {"sites": {"Fr": {"Vzz_1e21_V_per_m2": -3.46, "asymmetry": 0.0}, "Eu": {"Vzz_1e21_V_per_m2": -1.49, "asymmetry": 0.0, "Vzz_axis": "along c (towards a neighbouring H)", "isotope": "151Eu", "quadrupole_coupling_size_MHz": 32.5, "highest_NQR_line_MHz": 9.74}, "H1": {"Vzz_1e21_V_per_m2": 0.4, "asymmetry": 0.0, "isotope": "2H", "quadrupole_coupling_size_MHz": 0.028, "highest_NQR_line_MHz": 0.021}, "H2": {"Vzz_1e21_V_per_m2": 0.187, "asymmetry": 0.0, "isotope": "2H", "quadrupole_coupling_size_MHz": 0.013, "highest_NQR_line_MHz": 0.01}}}, "structure": {"cell": {"a": 4.732, "c": 15.841}, "sites": [["Fr", "4e", 0, 0, 0.35], ["Eu", "2a", 0, 0, 0], ["H", "4c", 0, 0.5, 0], ["H", "4e", 0, 0, 0.1519]], "relaxed_in": "r²SCAN+rVV10", "starting_structure": "a guess, made by putting other elements into another crystal's structure, with its cell estimated from like compounds, by learned potentials and a fit to DFT's volumes"}, "ground_state": {"method": "r²SCAN+rVV10", "program": "our DFT code", "energy_above_hull_meV_per_atom": 46, "magnetic_order": "antiferromagnetic"}, "repeats": [{"of": "a calculation of field gradients", "report": ["Electric field gradients at Eu, by VASP in r²SCAN+rVV10, for the crystal at rest. Vzz is the tensor's principal value of largest size, in 10²¹ V/m², and η its asymmetry. C_Q is the size of eQVzz/h, for ¹⁵¹Eu, which has spin 5/2 and Q = +903 mb. Every atom is held where it was in our DFT code's calculation of the field gradients.", "Eu: Vzz = −1.45 along c (towards a neighbouring H) and η = 0.00, so ¹⁵¹Eu has C_Q = 31.6 MHz and its highest NQR line at 9.48 MHz.", "Vzz at other sites: Fr −3.25, H1 +0.39, H2 +0.19.", "Spin–orbit coupling is left out, which can move the gradients at and beside Eu.", "In our tests in r²SCAN, gradients of over 10²¹ V/m² differed between the two codes by 2.5% in the median, and by 14% or more at one site in ten.", "The number of sites follows from the structure, which the repeat holds, so it isn't checked."]}], "run_times": {"this_property": ["Our DFT code, r²SCAN+rVV10 single point with electric field gradients (14 atoms, 128 k-points, spin-polarised): 30 s on 16 vCPUs (Intel Xeon)."]}}